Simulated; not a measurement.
{"formula": "Fr2Li2HfPo4", "space_group": "C222", "property": "electric field gradients and quadrupole couplings", "method": {"name": "r²SCAN+rVV10", "program": "dft", "known_error": "In our tests on 74 crystals, 83 quadrupole couplings of various elements lay typically 10% from the measured ones, and within 25% four times in five, though small ones can be far off."}, "notes": ["The gradients are for atoms at rest. Vzz is the tensor's principal value of largest size. A coupling is the size of eQVzz/h, for the isotope's tabulated quadrupole moment Q (Stone, IAEA, INDC(NDS)-0833, 2021). A site's number counts its element's sites in the structure's order.", "Spin–orbit coupling is left out, which can move the gradients at and beside Hf and Po. In our tests it moved some heavy elements' by next to nothing, and Bi's in Bi₂Se₃ by over half.", "We haven't compared a gradient at Fr and Po with measurement, so the known error doesn't cover it.", "The remaining notes are on the crystal's structure and ground state.", "Nearly all the compounds of Fr and Po from which the hull is built are copies of like elements' compounds, so a missing competing phase is likelier than usual.", "Without spin–orbit coupling, the gap in r²SCAN+rVV10 of a compound of Pb, Bi or Po can be far wider than the real one, as it is in PbTe and Bi₂Te₃.", "With spin–orbit coupling a gap in r²SCAN+rVV10 is usually too narrow, so it needn't be nearer the real one than the gap without."], "caution": "Some of these results are doubtful; see the notes after them.", "values": {"sites": {"Fr": {"Vzz_1e21_V_per_m2": -7.77, "asymmetry": 0.57}, "Li1": {"Vzz_1e21_V_per_m2": 0.048, "asymmetry": 0.98, "isotope": "7Li", "quadrupole_coupling_size_MHz": 0.046, "highest_NQR_line_MHz": 0.027}, "Li2": {"Vzz_1e21_V_per_m2": 0.05, "asymmetry": 0.96, "Vzz_axis": "along b", "isotope": "7Li", "quadrupole_coupling_size_MHz": 0.048, "highest_NQR_line_MHz": 0.028}, "Hf": {"Vzz_1e21_V_per_m2": 1.59, "asymmetry": 0.26, "isotope": "177Hf", "quadrupole_coupling_size_MHz": 130, "highest_NQR_line_MHz": 27.6}, "Po": {"Vzz_1e21_V_per_m2": 7.74, "asymmetry": 0.55}}}, "structure": {"cell": {"a": 6.872, "b": 15.314, "c": 6.866}, "sites": [["Fr", "4k", 0.25, 0.25, 0.2619], ["Li", "2a", 0, 0, 0], ["Li", "2c", 0.5, 0, 0.5], ["Hf", "2b", 0, 0.5, 0], ["Po", "8l", 0.2406, 0.3982, 0.7613]], "relaxed_in": "r²SCAN+rVV10", "starting_structure": "a guess, made by putting other elements into another crystal's structure, with its cell estimated from like compounds, by learned potentials and a fit to DFT's volumes"}, "ground_state": {"method": "r²SCAN+rVV10", "program": "dft", "energy_above_hull_meV_per_atom": 0, "magnetic_order": "none"}, "notes_on_the_results": {"notes": ["Where the asymmetry is near 1, Vzz's sign and axis say little."]}, "run_times": {"this_property": ["r²SCAN+rVV10 single point with electric field gradients (9 atoms, 120 k-points): 2.0 min on 4 vCPUs (Intel Xeon)."]}}